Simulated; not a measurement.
{"formula": "La6Ge2NS", "space_group": "P2_1/c", "property": "Bader charges", "method": {"name": "r²SCAN+rVV10, with Bader's analysis of the density", "program": "our DFT code", "known_error": "In our tests on over 100 crystals, our DFT code's and VASP's mean charges of an element differed by 0.01 e in the median, and by about 0.3 e at most, in perchlorates, where our DFT code's match a calculation with all the electrons."}, "notes": ["A Bader charge is not an oxidation state: in a salt it's usually smaller, and in an alloy it also counts how the atoms share the space.", "Our own script averages the atoms' charges, and gives any maximum of the density on a bond between two like atoms of a non-metal or metalloid to those atoms.", "Electrons between the atoms, as in an electride, count as an atom's unless the density has a maximum there.", "The remaining notes are on the crystal's structure and ground state.", "r²SCAN+rVV10 can give a metal moments that are too large, or that the real one lacks, and can choose the wrong order."], "caution": "The crystal's structure or ground state is in some doubt; see the notes after the results.", "values": {"mean_charges_e": {"La": 1.2, "Ge": -1.95, "N": -1.83, "S": -1.49}, "mean_basin_volumes_Å3": {"La": 27.1, "Ge": 36.0, "N": 16.0, "S": 26.7}}, "structure": {"cell": {"a": 6.81, "b": 7.904, "c": 12.386, "beta": 123.75}, "sites": [["La", "4e", 0.101, 0.0336, 0.2314], ["La", "4e", 0.2119, 0.7019, 0.0583], ["La", "4e", 0.3811, 0.1675, 0.0575], ["Ge", "4e", 0.306, 0.1114, 0.7437], ["N", "2a", 0, 0, 0], ["S", "2d", 0.5, 0, 0.5]], "relaxed_in": "r²SCAN+rVV10", "starting_structure": "a calculated one from the Alexandria database"}, "ground_state": {"method": "r²SCAN+rVV10", "program": "our DFT code", "energy_above_hull_meV_per_atom": 27, "magnetic_order": "ferromagnetic", "kind_of_order_is_decided_in_this_method": false}, "notes_on_the_results": {"notes": ["The remaining notes are on the crystal's structure and ground state.", "The magnetic order is undecided, since the lowest states are too close to rank with confidence."]}, "run_times": {"this_property": ["Our DFT code, r²SCAN+rVV10 single point with Bader charges (20 atoms, 180 k-points, spin-polarised): 2.7 min on 16 vCPUs (AMD EPYC)."]}}